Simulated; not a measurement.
{"formula": "ThMg2", "space_group": "P6_3/mmc", "property": "electric field gradients and quadrupole couplings", "method": {"name": "r²SCAN", "program": "dft", "known_error": "In our tests on 74 crystals, 83 quadrupole couplings of various elements lay typically 10% from the measured ones, and within 25% four times in five, though small ones can be far off."}, "notes": ["The gradients are for atoms at rest. Vzz is the tensor's principal value of largest size. A coupling is the size of eQVzz/h, for the isotope's tabulated quadrupole moment Q (Stone, IAEA, INDC(NDS)-0833, 2021). A site's number counts its element's sites in the structure's order.", "Spin–orbit coupling is left out, which can move the gradients at and beside Th. In our tests it moved some heavy elements' by next to nothing, and Bi's in Bi₂Se₃ by over half.", "We haven't compared a gradient at Th1 and Th2 with measurement, so the known error doesn't cover it."], "caution": "Some of these results are doubtful; see the notes after them.", "values": {"sites": {"Th1": {"Vzz_1e21_V_per_m2": 12.4, "asymmetry": 0.0, "isotope": "229Th", "quadrupole_coupling_size_MHz": 930, "highest_NQR_line_MHz": 279}, "Th2": {"Vzz_1e21_V_per_m2": 11.0, "asymmetry": 0.0, "isotope": "229Th", "quadrupole_coupling_size_MHz": 829, "highest_NQR_line_MHz": 249}, "Mg1": {"Vzz_1e21_V_per_m2": 0.81, "asymmetry": 0.0, "Vzz_axis": "along c", "isotope": "25Mg", "quadrupole_coupling_size_MHz": 3.89, "highest_NQR_line_MHz": 1.17}, "Mg2": {"Vzz_1e21_V_per_m2": 0.93, "asymmetry": 0.33, "Vzz_axis": "at 37° to its shortest bond (to Mg)", "isotope": "25Mg", "quadrupole_coupling_size_MHz": 4.45, "highest_NQR_line_MHz": 1.31}, "Mg3": {"Vzz_1e21_V_per_m2": 0.82, "asymmetry": 0.44, "Vzz_axis": "at right angles to c", "isotope": "25Mg", "quadrupole_coupling_size_MHz": 3.96, "highest_NQR_line_MHz": 1.15}}}, "structure": {"cell": {"a": 6.094, "c": 19.459}, "sites": [["Th", "4e", 0, 0, 0.0899], ["Th", "4f", "1/3", "2/3", 0.1584], ["Mg", "4f", "1/3", "2/3", 0.6263], ["Mg", "6g", 0.5, 0, 0], ["Mg", "6h", 0.8389, 0.6778, 0.25]], "relaxed_in": "r²SCAN", "starting_structure": "a calculated one from the Materials Project"}, "ground_state": {"method": "r²SCAN", "program": "dft", "energy_above_hull_meV_per_atom": 3, "magnetic_order": "none"}, "notes_on_the_results": {"notes": ["At Th1 and Th2, a coarser mesh of k-points may change the gradient by up to a quarter, or by 0.04 × 10²¹ V/m² where it is small."]}, "run_times": {"this_property": ["r²SCAN single point with electric field gradients, 2 runs (24 atoms): 13 s (192 k-points) and 25 s (484 k-points) on 16 vCPUs (AMD EPYC)."]}}